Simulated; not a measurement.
{"material": "amorphous ZnSnO₃", "defect": "Al in place of Zn", "method": "These results are calculated by density functional theory, in the hybrid HSE06 unless a key names another functional. The film is modelled by 6 periodic cells, with no surface, which were chosen from 8 for a low energy and a wide gap. First the learned potential PET-MAD-S 1.6 quenched them from the melt at about 60 K/ps, with springs to keep hot anions from pairing. r²SCAN then aged each by keeping whichever of over 100 local disturbances lowered it, and r²SCAN+rVV10 relaxed it to zero stress. Plain r²SCAN then relaxed its atoms once more. Each site is a random Zn atom of a cell. The film only relaxes about the defect, and isn't melted or annealed with it, so an impurity that was there during growth may be bonded otherwise. Our plane-wave PAW DFT code relaxed each charge at fixed volume and spin, first in r²SCAN (500 eV) from distorted starts and from the neighbouring charges' structures, and then in HSE06 (450 eV) from the best of those, at the k-point (¼, ¼, ¼), with Γ too for the band edges. Spin–orbit coupling and zero-point motion are left out. Charged cells have Kumagai and Oba's correction, and vertical levels that of Gake et al., both in our own code, with the film's dielectric constants from perturbation theory in r²SCAN, at Γ in one to three of its cells.", "known_error": "In our tests, mostly on vacancies, H and main-group guests in oxides and nitrides, a site's thermodynamic level in HSE06 moved by 0.05 eV in VASP at the same structures (root mean square), by 0.2 in a cell four times as large, and by 0.2 with 60% more starts, which moved a mean of six sites by 0.1. Most hardly moved, and a few by 1 eV or more. Those starts moved HSE06's vertical levels by 0.4 eV, and formation energies in both HSE06 and r²SCAN by 0.2, apart from two sites in Si₃N₄. Where we compared them, HSE06's gaps of such cells lay from about 1.5 eV under measured ones (SiO₂ and AlN) to about 1 over (Nb₂O₅), so whether a level near an edge is in a real film's gap isn't settled.", "check_against_measurements": "In HSE06, eleven vertical levels in amorphous oxides were 0.9 eV from measured absorption, photoemission and detrapping energies (root mean square), which misses our bar of 0.6, though an absorption also has the attraction that these leave out. The error in a change was 1.2 eV, against 2.1 for predicting none. HSE06's thermodynamic levels in two silicate glasses failed against redox potentials in melts: under 80% of pairs were in order, and changes were worse than predicting none. A melt compensates each charge and these cells don't, and the errors follow the defect's charge, by about 1 eV for each unit.", "definitions": "A level is the Fermi level at which two relaxed charges are equal in energy, whatever barrier lies between them. A vertical level keeps the atoms of its first charge, and has no attraction between electron and hole. Each method's edges are its own highest filled and lowest empty levels of the same cell with nothing added. They can be tail states, and they and the film's own traps can lie on the miscoordinated atoms that a fast quench leaves. U is the level at which a charge gains an electron less that at which it loses one. It is given only at sites where every carrier is on or beside the defect, and the spin on the Al changes in both steps with no bond between anions made or broken, so its mean needn't be the difference of the mean levels. A carrier counts as spread if under about half of it lies in a sphere of 15 atoms' volume. So small a cell can't hold a shallow, hydrogen-like state. A state with no unpaired electron is spin-restricted. Each method has its own state of each charge, which is the lowest that it found, except that one with a spread carrier has to be 0.7 eV lower to count, and one with a carrier trapped elsewhere 0.5 eV. Charges that weren't tried can be lower, as the film itself can trap further carriers. A bond is any contact within 0.45 Å of the covalent radii's sum that no third atom bridges at over 80°. Formation energies have the Fermi level at the method's own valence edge, and exchange atoms with fcc Al and hcp Zn. They leave out what the glass itself gained, where undoing the defect shows a gain. If the Al held all the change, its formal valence would be the charge plus 2.", "charges_tried": ["+1", "0"], "sites": 6, "levels": [{"charges": "+1/0", "above_valence_edge_in_hse06_ev": null, "below_conduction_edge_in_hse06_ev": null, "above_valence_edge_by_site_in_hse06_ev": [null, null, null, null, null, null], "notes_on_hse06": ["At all 6 sites there is no value, as a carrier is spread over the cell at charge 0."]}], "states_in_hse06": [{"charge": "+1", "sites_where_it_is_the_lowest_of_the_charges_tried_somewhere_in_the_gap": 6, "sites_by_unpaired_electrons": {"0": 6}, "bonds_of_the_added_Al": {"O": {"mean_number": 4.7, "mean_length_angstrom": 1.86}}, "formation_energy_in_r2scan_ev": {"mean": -5.06, "standard_deviation": 0.21, "sites": 6}}, {"charge": "0", "sites_by_where_its_carriers_lie": {"some spread over the cell": 6}, "sites_where_it_is_the_lowest_of_the_charges_tried_somewhere_in_the_gap": 0}], "film": {"cells": 6, "atoms_in_a_cell": {"O": 63, "Sn": 21, "Zn": 21}, "atoms_of_all_its_cells_by_number_of_bonds_in_r2scan": {"O": {"2": 3, "3": 251, "4": 124}, "Sn": {"4": 1, "5": 35, "6": 90}, "Zn": {"3": 5, "4": 87, "5": 31, "6": 3}}, "density_in_r2scan_rvv10_g_per_cm3": 6.31, "static_dielectric_constant_in_r2scan": 15.21, "electronic_dielectric_constant_in_r2scan": 4.31, "gap_in_hse06_ev": 2.5, "gap_in_r2scan_ev": 1.29, "cells_found_to_trap_one_hole_stably_with_nothing_added_in_hse06": "6 of 6", "level_of_that_hole_above_valence_edge_in_hse06_ev": {"mean": 0.72, "standard_deviation": 0.16, "sites": 6}, "cells_found_to_trap_one_electron_stably_with_nothing_added_in_hse06": "0 of 6"}, "run_times": ["a batch of r²SCAN relaxations in our DFT code, 41 runs (105 atoms): 14 to 681 s each on 16 vCPUs (AMD EPYC).", "a batch of r²SCAN single points in our DFT code, 6 runs (105 atoms): 11 to 14 s each on 16 vCPUs (AMD EPYC).", "a batch of HSE06 relaxations in our DFT code, 25 runs (105 atoms): 61 to 875 s each on 16 vCPUs (AMD EPYC).", "a batch of HSE06 single points in our DFT code, 6 runs (105 atoms): 33 to 40 s each on 16 vCPUs (AMD EPYC)."]}